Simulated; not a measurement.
{"formula": "Rb9O2", "space_group": "P2_1/m", "property": "Bader charges", "method": {"name": "r²SCAN+rVV10, with Bader's analysis of the density", "program": "our DFT code", "known_error": "In our tests on over 100 crystals, our DFT code's and VASP's mean charges of an element differed by 0.01 e in the median, and by about 0.3 e at most, in perchlorates, where our DFT code's match a calculation with all the electrons."}, "notes": ["Sites are numbered by element in the order of the structure's list, and are given only where an element's atoms differ by 0.05 e or more.", "A Bader charge is not an oxidation state: in a salt it's usually smaller, and in an alloy it also counts how the atoms share the space.", "Our own script averages the atoms' charges, and gives any maximum of the density on a bond between two like atoms of a non-metal or metalloid to those atoms.", "The remaining notes are on the crystal's structure and ground state.", "Without a U, r²SCAN+rVV10 can turn an insulating salt or complex with moments into a metal."], "caution": "Some of these results are doubtful; see the notes after them.", "structure": {"cell": {"a": 8.304, "b": 14.009, "c": 11.671, "beta": 105.3}, "sites": [["Rb", "2e", 0.0265, 0.25, 0.3908], ["Rb", "2e", 0.1536, 0.25, 0.986], ["Rb", "2e", 0.5633, 0.25, 0.6454], ["Rb", "4f", 0.0613, 0.6237, 0.3228], ["Rb", "4f", 0.2734, 0.611, 0.0506], ["Rb", "4f", 0.3914, 0.6107, 0.6428], ["O", "2e", 0.7775, 0.25, 0.4976], ["O", "2e", 0.8451, 0.25, 0.835]], "relaxed_in": "r²SCAN+rVV10", "starting_structure": "a measured one from the Crystallography Open Database"}, "values": {"mean_charges_e": null}, "ground_state": {"method": "r²SCAN+rVV10", "program": "our DFT code", "energy_above_hull_meV_per_atom": 0, "magnetic_order": "ferromagnetic", "kind_of_order_is_decided_in_this_method": false}, "notes_on_the_results": {"notes": ["A run for this analysis departs from the ground state's: a moment differs by 0.40 μB. So one of the two isn't converged, or they are in different states. For that reason its figures, which follow, don't count as the crystal's values.", "Bader charges, in e, as each element's mean: Rb +0.34 and O −1.51.", "The density has maxima away from the nuclei, whose 0.05 electrons per formula unit belong to no atom.", "Where an element's atoms differ, their charges by site are: Rb1 +0.29, Rb2 +0.25, Rb3 +0.50, Rb4 +0.55, Rb5 +0.35 and Rb6 +0.11.", "The atoms' regions have mean volumes, in Å³, of: Rb 67.4 and O 22.3.", "The remaining notes are on the crystal's structure and ground state.", "The magnetic order is undecided, since no order with opposed spins was tried. DFT often gives a metal weak moments that the real one lacks, so this one's may not be real."]}, "run_times": {"this_property": ["Our DFT code, r²SCAN+rVV10 single point with Bader charges (22 atoms, 72 k-points, spin-polarised): 66 min on 16 vCPUs (Intel Xeon)."]}}